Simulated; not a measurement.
{"formula": "CrIr", "space_group": "Cmmm", "property": "Bader charges", "method": {"name": "r²SCAN, with Bader's analysis of the density", "program": "our DFT code", "known_error": "In our tests on over 100 crystals, our DFT code's and VASP's mean charges of an element differed by 0.01 e in the median, and by about 0.3 e at most, in perchlorates, where our DFT code's match a calculation with all the electrons."}, "notes": ["A Bader charge is not an oxidation state: in a salt it's usually smaller, and in an alloy it also counts how the atoms share the space.", "Our own script averages the atoms' charges, and gives any maximum of the density on a bond between two like atoms of a non-metal or metalloid to those atoms.", "Electrons between the atoms, as in an electride, count as an atom's unless the density has a maximum there.", "The values leave out spin–orbit coupling.", "The remaining notes are on the crystal's structure and ground state.", "r²SCAN can give a metal moments that are too large, or that the real one lacks, and can choose the wrong order."], "values": {"mean_charges_e": {"Cr": 0.98, "Ir": -0.98}, "mean_basin_volumes_Å3": {"Cr": 9.1, "Ir": 17.8}}, "structure": {"cell": {"a": 5.726, "b": 6.772, "c": 2.772}, "sites": [["Cr", "4g", 0.2084, 0, 0], ["Ir", "4j", 0, 0.2861, 0.5]], "relaxed_in": "r²SCAN", "starting_structure": "a calculated one from the Alexandria database"}, "ground_state": {"method": "r²SCAN", "program": "our DFT code", "energy_above_hull_meV_per_atom": 0, "magnetic_order": "antiferromagnetic"}, "run_times": {"this_property": ["Our DFT code, r²SCAN single point with Bader charges (8 atoms, 10×10×10 k-mesh, spin-polarised): 38 s on 16 vCPUs (Intel Xeon)."]}}